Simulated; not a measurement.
{"formula": "Ba2CaBi2", "space_group": "Cmc2_1", "property": "electric field gradients and quadrupole couplings", "method": {"name": "r²SCAN+rVV10", "program": "dft", "known_error": "In our tests on 74 crystals, 83 quadrupole couplings of various elements lay typically 10% from the measured ones, and within 25% four times in five, though small ones can be far off."}, "notes": ["The gradients are for atoms at rest. Vzz is the tensor's principal value of largest size. A coupling is the size of eQVzz/h, for the isotope's tabulated quadrupole moment Q (Stone, IAEA, INDC(NDS)-0833, 2021, and for Bi arXiv:2503.19488). A site's number counts its element's sites in the structure's order. The gradients are calculated with harder PAW data than usual, which can change the gradients at elements other than Bi by about a tenth.", "Spin–orbit coupling is left out, which can move the gradients at and beside Bi. In our tests it moved some heavy elements' by next to nothing, and Bi's in Bi₂Se₃ by over half.", "The remaining notes are on the crystal's structure and ground state.", "Without spin–orbit coupling, the gap in r²SCAN+rVV10 of a compound of Pb, Bi or Po can be far wider than the real one, as it is in PbTe and Bi₂Te₃.", "With spin–orbit coupling a gap in r²SCAN+rVV10 is usually too narrow, so it needn't be nearer the real one than the gap without."], "caution": "Some of these results are doubtful; see the notes after them.", "values": {"sites": {"Ba1": {"Vzz_1e21_V_per_m2": 7.09, "asymmetry": 0.07, "isotope": "137Ba", "quadrupole_coupling_size_MHz": 40.4, "highest_NQR_line_MHz": 20.2}, "Ba2": {"Vzz_1e21_V_per_m2": 8.22, "asymmetry": 0.32, "isotope": "137Ba", "quadrupole_coupling_size_MHz": 46.9, "highest_NQR_line_MHz": 23.8}, "Ca": {"Vzz_1e21_V_per_m2": 1.08, "asymmetry": 0.59, "isotope": "43Ca", "quadrupole_coupling_size_MHz": 1.07, "highest_NQR_line_MHz": 0.22}, "Bi1": {"Vzz_1e21_V_per_m2": 15.8, "asymmetry": 0.98, "isotope": "209Bi", "quadrupole_coupling_size_MHz": 161, "highest_NQR_line_MHz": 24.7}, "Bi2": {"Vzz_1e21_V_per_m2": -6.99, "asymmetry": 0.63, "Vzz_axis": "towards a neighbouring Ca", "isotope": "209Bi", "quadrupole_coupling_size_MHz": 71.3, "highest_NQR_line_MHz": 11.5}}}, "structure": {"cell": {"a": 5.169, "b": 19.292, "c": 8.694}, "sites": [["Ba", "4a", 0, 0.0361, 0], ["Ba", "4a", 0, 0.2018, 0.3338], ["Ca", "4a", 0, 0.404, 0.1521], ["Bi", "4a", 0, 0.1762, 0.7428], ["Bi", "4a", 0, 0.438, 0.7903]], "relaxed_in": "r²SCAN+rVV10", "starting_structure": "a calculated one from the Alexandria database"}, "ground_state": {"method": "r²SCAN+rVV10", "program": "dft", "energy_above_hull_meV_per_atom": 1, "magnetic_order": "none"}, "notes_on_the_results": {"notes": ["By Löwdin's projections, Bi1's p orbital along the axis of Vzz holds 1.35 electrons, and the two across it 1.38 each on average; Bi2's p orbital along the axis of Vzz holds 1.38 electrons, and the two across it 1.35 each on average. These counts move charge from anions to cations, so they compare only between sites with like neighbours, and to about 0.03 electron. In our tests an imbalance of under 0.2 electron followed the gradient poorly.", "Where the asymmetry is near 1, Vzz's sign and axis say little."]}, "run_times": {"this_property": ["r²SCAN+rVV10 single point with electric field gradients (10 atoms, 120 k-points, 800 eV cutoff): 2.7 min on 4 vCPUs (AMD EPYC).", "r²SCAN+rVV10 single point (10 atoms, 120 k-points): 51 s on 4 vCPUs (AMD EPYC).", "Together these used 14 vCPU-minutes."]}}